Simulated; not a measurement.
{"formula": "Sc4In", "space_group": "I4/mmm", "property": "altermagnetism and spin splitting", "method": {"name": "r²SCAN", "program": "dft", "known_error": "Its classing of a given order agreed with a second analysis for all 137 antiferromagnets in our tests, so it is as sure as the calculated order and structure."}, "notes": ["These values belong to the calculated collinear order, which may well not be the real one, and another order would have others.", "The remaining notes are on the crystal's structure and ground state.", "r²SCAN can give a metal moments that are too large, or that the real one lacks, and can choose the wrong order."], "structure": {"cell": {"a": 3.36, "c": 21.488}, "sites": [["Sc", "4e", 0, 0, 0.1957], ["Sc", "4e", 0, 0, 0.4079], ["In", "2a", 0, 0, 0]], "relaxed_in": "r²SCAN", "starting_structure": "a calculated one from the Alexandria database"}, "values": {"is_altermagnet": false, "largest_spin_moment_within_a_sphere_μB": 0.61}, "ground_state": {"method": "r²SCAN", "program": "dft", "energy_above_hull_meV_per_atom": 97, "magnetic_order": "antiferromagnetic"}, "notes_on_the_results": {"notes": ["In the calculated order, spins are parallel out to 3.36 Å, and opposed in all of the Sc2–Sc2 pairs at 3.96 Å and in none of the Sc1–Sc2 pairs at 4.56 Å. An element's sites are numbered as they come in the structure. The real crystal's pattern can be another.", "It isn't an altermagnet, since a translation takes one spin's atoms to the other's, which makes the two spins' bands the same at every k-point. None of the orders that were searched is one."]}}